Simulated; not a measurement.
{"formula": "K2TcBr6", "space_group": "Fm-3m", "property": "effective masses", "method": {"name": "r²SCAN+rVV10 without spin–orbit coupling or phonons, as the bare bands' conductivity masses, averaged over each edge's carriers at 300 K", "program": "The DFT code and BoltzTraP2 26.3.1", "known_error": "We have no test on magnets, whose masses depend strongly on the functional."}, "notes": ["The distance to the next band is the least at one k-point, among the states within 0.1 eV of the edge.", "The masses are averaged over magnetic domains.", "The moments are held in their order, which a real crystal may have lost at 300 K. Another order, even of nearly the same energy, can halve or double a heavy mass.", "The remaining notes are on the crystal's structure and ground state.", "Without a U, the gap in r²SCAN+rVV10 of a compound with moments on an open d shell can be several times too narrow.", "r²SCAN+rVV10 can choose the wrong magnetic order, or give one to a crystal that really has none."], "structure": {"cell": {"a": 10.281}, "sites": [["K", "8c", 0.25, 0.25, 0.25], ["Tc", "4a", 0, 0, 0], ["Br", "24e", 0.2444, 0, 0]], "relaxed_in": "r²SCAN+rVV10", "starting_structure": "a calculated one from the Materials Project"}, "values": {"electron_mass_mₑ": 1.6, "electron_density_of_states_mass_mₑ": 2.5, "effective_density_of_conduction_states_at_300_K_per_cm3": 9.9e+19, "distance_to_the_next_conduction_band_of_its_spin_eV": 0.16, "hole_mass_mₑ": 1.7, "hole_density_of_states_mass_mₑ": 4.1, "effective_density_of_valence_states_at_300_K_per_cm3": 2.1e+20, "distance_to_the_next_valence_band_of_its_spin_eV": 0.0}, "ground_state": {"method": "r²SCAN+rVV10", "program": "dft", "energy_above_hull_meV_per_atom": 6, "magnetic_order": "antiferromagnetic"}, "notes_on_the_results": {"notes": ["The magnetic cell is twice as large as the crystal's primitive cell. That folds the bands, so the next band can be the same one, brought from another wavevector.", "The remaining notes are on the crystal's structure and ground state.", "The crystal lies 6 meV per atom above another structure of this formula, one built by analogy with a form of K₂TcI₆, in space group P2_1/c."]}, "run_times": {"this_property": ["r²SCAN+rVV10 single point with band energies, 7 runs (18 atoms, 108 k-points, spin-polarised): from 8 s (bands at 1 k-point) to 2.0 min (bands at 320 k-points) on 16 vCPUs, summing to 6.2 min.", "BoltzTraP2, band interpolation and Boltzmann transport (18 atoms, 24 bands, 366 irreducible k-points): 10 s on 4 vCPUs (AMD EPYC).", "Together these used 1.7 vCPU-hours."]}}